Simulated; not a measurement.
{"formula": "TlGeVTe3", "space_group": "P2_1/m", "property": "band gap", "method": {"name": "HSE06, without phonons or spin–orbit coupling", "program": "dft", "known_error": "In our tests on 44 magnetic insulators of 3d metals, HSE06 missed the measured gap, mostly an edge of absorption, by 0.7 eV on average, and was usually too wide."}, "notes": ["The least direct gap is taken within one spin.", "Spin–orbit coupling, which is left out, may narrow or close this gap.", "In our tests on 202 insulators with thallium, it took 0.15 eV off the gap in the median, and up to 1.0.", "HSE06's band edges were sought on its k-mesh, at points where the ground state's bands lie at or near their edges, and where its own levels pointed to a narrower gap. So a place that symmetry doesn't fix is usually taken from those bands, and is only rough.", "HSE06 can open a false gap in a magnetic chalcogenide, pnictide or intermetallic compound of V, Cr, Fe, Co or Ni that is really a metal, or make a real gap far too wide: in one of our tests three times the measured one.", "HSE06 with spin–orbit coupling isn't set up here for magnets.", "Coordinates of k are in the reciprocal axes of the conventional cell.", "The remaining notes are on the crystal's structure and ground state.", "r²SCAN+rVV10 can give a metal moments that are too large, or that the real one lacks, and can choose the wrong order."], "caution": "The crystal's structure or ground state is in some doubt; see the notes after the results.", "values": {"band_gap_eV": 0.22, "gap_type": "indirect", "valence_top_at": "near k = (0.49, 0.08, −0.06)", "conduction_bottom_at": "zone-boundary point k = (0, 0.5, 0.5)", "least_direct_gap_eV": 0.38, "least_direct_gap_at": "near k = (0.54, 0.11, −0.3)", "band_gap_with_spin_orbit_eV": null}, "structure": {"cell": {"a": 8.649, "b": 4.021, "c": 10.842, "beta": 110.98}, "sites": [["Tl", "2e", 0.2077, 0.25, 0.287], ["Ge", "2e", 0.1209, 0.25, 0.5509], ["V", "2e", 0.6094, 0.25, 0.1313], ["Te", "2e", 0.1439, 0.25, 0.8016], ["Te", "2e", 0.6194, 0.25, 0.8899], ["Te", "2e", 0.6465, 0.25, 0.4092]], "relaxed_in": "r²SCAN+rVV10", "starting_structure": "a calculated one from the Open Quantum Materials Database"}, "ground_state": {"method": "r²SCAN+rVV10", "program": "dft", "energy_above_hull_meV_per_atom": 59, "band_gap_eV": 0.0, "band_gap_with_spin_orbit_eV": 0.0, "magnetic_order": "ferromagnetic", "kind_of_order_is_decided_in_this_method": false}, "notes_on_the_results": {"notes": ["Both edges belong to the majority spin.", "The remaining notes are on the crystal's structure and ground state.", "The magnetic order is undecided, since the lowest states are too close to rank with confidence.", "The ground state's bands, in r²SCAN+rVV10, touch or overlap only slightly, and that functional can close a real gap.", "Spin–orbit coupling takes the ground state's density of states at the Fermi level from 0.11 to 0.16 per eV per atom."]}, "run_times": {"this_property": ["HSE06 single point with band energies, 3 runs (12 atoms, 48 k-points, spin-polarised): from 69 s (bands at 10 k-points) to 3.2 min (bands at 14 k-points) on 16 vCPUs (Intel Xeon), summing to 6.5 min.", "HSE06 single point with band energies (12 atoms, 48 k-points, bands at 10 k-points, spin-polarised): 2.3 min on 32 vCPUs (Intel Xeon).", "PBEsol+U single point (12 atoms, 12 k-points, spin-polarised): 27 s on 4 vCPUs (Intel Xeon).", "PBEsol+U search for the lowest filling of the orbitals (12 atoms, 12 k-points, spin-polarised, light settings): 4.3 min on 4 vCPUs (Intel Xeon).", "PBEsol+U single point (12 atoms, 12 k-points, spin-polarised): 25 s on 4 vCPUs (Intel Xeon).", "Together these used 3.3 vCPU-hours."]}}